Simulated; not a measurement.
{"formula": "Ti4VMn5", "space_group": "P4/mmm", "property": "magnetic ground state among collinear orders", "method": {"name": "r²SCAN", "program": "dft", "known_error": "On metals of V to Ni other than oxides and halides in our tests, it told rightly whether a magnet has a net moment or is an antiferromagnet in 82 of 96, made strong magnets' net moments 14% too large on average, and gave moments to 13 of 22 that have no magnetic order. Its competing phases and elements may have used any of our builds. Put on one zero, their energies agreed within 0.13 meV per atom in nine of ten, but about one magnetic run in fifty ended in another state."}, "notes": ["The moments are spins alone, and a site's is that within a sphere whose radius is about 0.4 of its atom's shortest bond.", "A label such as Ti1 counts that element's sites, in the structure's order.", "Moments that are too large can reverse the polarisation's sign, as they do in iron.", "In our tests r²SCAN made most magnetic metals' net moments too large, a few by over half. A weak moment can be several times too large, and even a large one may not be real."], "caution": "Some of these results are doubtful; see the notes after them.", "structure": {"cell": {"a": 3.008, "c": 15.14}, "sites": [["Ti", "2g", 0, 0, 0.2019], ["Ti", "2g", 0, 0, 0.3951], ["V", "1a", 0, 0, 0], ["Mn", "1d", 0.5, 0.5, 0.5], ["Mn", "2h", 0.5, 0.5, 0.0945], ["Mn", "2h", 0.5, 0.5, 0.2987]], "relaxed_in": "r²SCAN", "starting_structure": "a calculated one from the Alexandria database"}, "values": {"magnetic_order": "ferrimagnetic", "kind_of_order_is_decided_in_this_method": true, "net_moment_μB_per_formula_unit": 3.8, "magnetisation_T": 0.32, "site_moments_μB": {"Ti1": -0.78, "Ti2": -0.76, "V": -1.91, "Mn1": 2.54, "Mn2": 2.53, "Mn3": 1.47}, "spin_polarisation_at_fermi_level_percent": -64, "list_of_orders": [{"order": "the ground state's order (spins opposed in all of the Mn2–V pairs at 2.56 Å, none of the Mn2–Mn2 pairs at 2.86 Å, none of the Mn1–Mn1 pairs at 3.01 Å, none of the Mn3–Mn3 pairs at 3.01 Å, none of the Mn1–Mn3 pairs at 3.05 Å and none of the Mn2–Mn3 pairs at 3.09 Å)", "energy_meV_per_magnetic_atom": 0}, {"order": "spins opposed in all of the Mn2–V pairs at 2.56 Å, none of the Mn2–Mn2 pairs at 2.86 Å, none of the Mn1–Mn1 pairs at 3.01 Å, none of the Mn3–Mn3 pairs at 3.01 Å, none of the Mn1–Mn3 pairs at 3.05 Å and all of the Mn2–Mn3 pairs at 3.09 Å", "energy_meV_per_magnetic_atom": 35}, {"order": "spins opposed in all of the Mn2–V pairs at 2.56 Å, none of the Mn2–Mn2 pairs at 2.86 Å, none of the Mn1–Mn1 pairs at 3.01 Å, none of the Mn3–Mn3 pairs at 3.01 Å, half of the Mn1–Mn3 pairs at 3.05 Å and half of the Mn2–Mn3 pairs at 3.09 Å", "energy_meV_per_magnetic_atom": 37}]}, "ground_state": {"method": "r²SCAN", "program": "dft", "energy_above_hull_meV_per_atom": 1}, "notes_on_the_results": {"notes": ["By their coarse meshes of k-points, the list's energies can be several meV off.", "The polarisation is averaged over about 0.1 eV, and is negative since it favours the minority spin.", "Spins are opposed in all of the Mn2–V pairs at 2.56 Å and in none of the Mn2–Mn2 pairs at 2.86 Å.", "This is the lowest state found from 40 collinear starts. The list's distances and energies, per V or Mn atom, are from rougher runs with fewer k-points, on the structure relaxed from parallel spins. Some spins of a parallel start turned over by themselves, so there is no relaxed parallel state to compare with. The list leaves out further states, from +39 up."]}}